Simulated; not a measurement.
{"formula": "LaPdBi", "space_group": "F-43m", "property": "relaxed structure and ground state", "method": {"name": "optB88-vdW", "program": "VASP 6.6.1", "in_general": "The crystal is relaxed with density functional theory in VASP, a plane-wave PAW code, using optB88-vdW, a nonlocal van der Waals functional, with spin. DFT starts from a learned potential's guess (PET-MAD or PET-OMat) where that lies near the starting structure, and from the starting structure too where the guess goes far. A few collinear magnetic orders are tried wherever a moment survives, and the relaxation keeps the starting symmetry unless such an order lowers it. All this is at 0 K, for perfectly ordered crystals, without zero-point energy, spin–orbit coupling or a Hubbard U. VASP gives the energies, forces and stresses, and our own optimiser moves the atoms and the cell, with the stress corrected for the finite cutoff.", "caveats": ["Spin–orbit coupling, which is left out, may narrow or close this gap. In our tests on 266 insulators with bismuth, pooled over methods from PBE and r²SCAN to hybrids and G₀W₀, it took 0.45 eV off the gap in the median, and up to 1.7."]}, "structure": {"cell": {"a": 6.944}, "sites": [["La", "4a", 0, 0, 0], ["Pd", "4c", 0.25, 0.25, 0.25], ["Bi", "4b", 0.5, 0.5, 0.5]], "relaxed_in": "optB88-vdW", "starting_structure": "a calculated one from the Materials Project", "before_relaxation": {"space_group": "F-43m", "cell": {"a": 6.925}, "sites": [["La", "4a", 0, 0, 0], ["Pd", "4c", 0.25, 0.25, 0.25], ["Bi", "4b", 0.5, 0.5, 0.5]]}}, "values": {"volume_Å3_per_atom": 27.9, "density_g_per_cm3": 9.01, "formation_energy_eV_per_atom": -1.0, "band_gap_eV": 0.21, "least_direct_gap_eV": 0.21, "magnetic_order": "none"}, "notes_on_the_results": {"notes": ["Relaxed LaPdBi: space group F-43m, 3 atoms in the primitive cell, 27.90 Å³ per atom, 9.01 g/cm³", "Neighbours: La has 4 Pd at 3.01 Å and 6 Bi at 3.47 Å. Pd has 4 Bi at 3.01 Å and 4 La at 3.01 Å. Bi has 4 Pd at 3.01 Å and 6 La at 3.47 Å.", "Formation energy: −1.000 eV per atom, from double hcp La (space group P6_3/mmc), fcc Pd (space group Fm-3m, ferromagnetic in optB88-vdW, unlike the real metal) and rhombohedral Bi (space group R-3m).", "Magnetism: no moments survive from a start with parallel spins.", "Band gap (optB88-vdW): 0.21 eV, direct, at Γ. Spin–orbit coupling, which is left out, may narrow or close this gap. In our tests on 266 insulators with bismuth, pooled over methods from PBE and r²SCAN to hybrids and G₀W₀, it took 0.45 eV off the gap in the median, and up to 1.7."]}, "run_times": {"this_calculation": ["VASP, optB88-vdW single point, 2 runs (3 atoms): 20 s (4×4×4 k-mesh, spin-polarised, light settings) and 27 s (6×6×6 k-mesh) on 16 vCPUs.", "The learned potential PET-OMat, finite-difference Hessian to precondition DFT's relaxation (3 atoms): 10 s on 4 vCPUs (Intel Xeon).", "VASP, optB88-vdW relaxation (3 atoms, 5×5×5 k-mesh, 3 steps): 57 s on 16 vCPUs (Intel Xeon).", "VASP, optB88-vdW single point with band energies (3 atoms, 6×6×6 k-mesh, bands at 72 k-points): 52 s on 16 vCPUs (AMD EPYC).", "Together these used 42 vCPU-minutes."]}}